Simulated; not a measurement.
{"series": "Core levels of the products of the adsorption of the hydrogen halides on bare W(110)", "what_changes": "the halogen", "about": "These values are gathered from the members' own records, and the series may have further members that aren't given here. A pair of members is compared in the methods that have both. The methods disagree on it if two put it in opposite orders, each by more than any stated margin, and it's otherwise too close to tell if one is within that margin. Signs are counted likewise. A percentage is null where the mean size is within the margin. Agreement between methods doesn't show that they're right.", "quantities": [{"quantity": "shift of the named atom's line from the free molecule's, in eV", "methods_and_checks": ["Plane-wave PAW DFT in VASP 6.6.1, as the difference of total energies with and without a core hole, corrected on a surface for the hole's periodic images. Each functional takes the same structure, which r²SCAN+rVV10 in our DFT code relaxed, mostly from a learned potential's proposal. Each element's binding energies are tied to one measured line, so the functionals' agreement on their size shows little, and it's their changes between members that test them. The runs have a frozen core, and on our test molecules r²SCAN's 2p shifts of Al, Si, P and S were on average 6 to 7% larger than all-electron PySCF's, by up to 0.6 eV, and some metals' were off by as large a share or more. A small shift whose initial- and final-state parts nearly cancel can be off by a larger one. A member with unlike atoms of an element gives the sort that its note names. Unless the quantity names an element, that atom can be of another element from one member to the next, as the one that binds comes first. Outside metals each face has its own zero, its vacuum level, so a change of binding energy between faces includes that of their potentials, and spectra wouldn't show it as it stands. Members can differ in their site and coverage, and their own records have the known errors."], "members": [{"member": "HF", "note": "1s of F, bonded to 3 W of the surface; counted from free HF's F bonded to H; its sort is unchecked against measurements", "r²SCAN": -4.56, "RPBE": -4.83, "PBEsol": -4.47}, {"member": "HCl", "note": "2p3/2 of Cl, bonded to 3 W of the surface; counted from free HCl's Cl bonded to H; its sort is unchecked against measurements", "r²SCAN": -2.89, "RPBE": -3.07, "PBEsol": -2.81}, {"member": "HBr", "note": "3d5/2 of Br, bonded to 3 W of the surface; counted from free HBr's Br bonded to H; its sort is unchecked against measurements", "r²SCAN": -2.58, "RPBE": -2.74, "PBEsol": -2.52}, {"member": "HI", "note": "3d5/2 of I, bonded to 3 W of the surface; counted from free HI's I bonded to H; its sort is unchecked against measurements", "r²SCAN": -2.36, "RPBE": -2.54, "PBEsol": -2.32}], "agreement": {"margin": 0.1, "all methods": {"on_each_member's_sign": {"agree": 4, "disagree": 0}, "on_each_pair's_order": {"agree": 6, "disagree": 0}}, "RPBE against r²SCAN": {"on_each_member's_sign": {"agree": 4, "disagree": 0}, "on_each_pair's_order": {"agree": 6, "disagree": 0}, "mean_difference": -0.198, "mean_absolute_difference_as_percent_of_the_mean_size": 6.4, "mean_absolute_difference_in_changes_between_members_as_percent_of_their_mean_size": 4.8}, "PBEsol against r²SCAN": {"on_each_member's_sign": {"agree": 4, "disagree": 0}, "on_each_pair's_order": {"agree": 6, "disagree": 0}, "mean_difference": 0.0675, "mean_absolute_difference_as_percent_of_the_mean_size": 2.2, "mean_absolute_difference_in_changes_between_members_as_percent_of_their_mean_size": 2.5}}}, {"quantity": "shift from the substrate's own line, of a surface atom that the species has changed, in eV", "methods_and_checks": ["Plane-wave PAW DFT in VASP 6.6.1, as the difference of total energies with and without a core hole, corrected on a surface for the hole's periodic images. Each functional takes the same structure, which r²SCAN+rVV10 in our DFT code relaxed, mostly from a learned potential's proposal. Each element's binding energies are tied to one measured line, so the functionals' agreement on their size shows little, and it's their changes between members that test them. The runs have a frozen core, and on our test molecules r²SCAN's 2p shifts of Al, Si, P and S were on average 6 to 7% larger than all-electron PySCF's, by up to 0.6 eV, and some metals' were off by as large a share or more. A small shift whose initial- and final-state parts nearly cancel can be off by a larger one. A member with unlike atoms of an element gives the sort that its note names. Unless the quantity names an element, that atom can be of another element from one member to the next, as the one that binds comes first. Outside metals each face has its own zero, its vacuum level, so a change of binding energy between faces includes that of their potentials, and spectra wouldn't show it as it stands. Members can differ in their site and coverage, and their own records have the known errors."], "members": [{"member": "HF", "note": "4f7/2 of surface W bonded to 10 W, and to F of the species; its sort is unchecked against measurements", "r²SCAN": -0.05, "RPBE": -0.05, "PBEsol": -0.04}, {"member": "HCl", "note": "4f7/2 of surface W bonded to 10 W, and to Cl of the species; its sort is unchecked against measurements", "r²SCAN": -0.16, "RPBE": -0.15, "PBEsol": -0.14}, {"member": "HBr", "note": "4f7/2 of surface W bonded to H and 10 W, and to Br of the species; its sort is unchecked against measurements", "r²SCAN": -0.02, "RPBE": -0.03, "PBEsol": -0.02}, {"member": "HI", "note": "4f7/2 of surface W bonded to 10 W, and to I of the species; its sort is unchecked against measurements", "r²SCAN": -0.23, "RPBE": -0.22, "PBEsol": -0.21}], "agreement": {"margin": 0.1, "all methods": {"on_each_member's_sign": {"agree": 2, "disagree": 0, "too_close_to_tell": 2}, "on_each_pair's_order": {"agree": 3, "disagree": 0, "too_close_to_tell": 3}}, "RPBE against r²SCAN": {"on_each_member's_sign": {"agree": 2, "disagree": 0, "too_close_to_tell": 2}, "on_each_pair's_order": {"agree": 3, "disagree": 0, "too_close_to_tell": 3}, "mean_difference": 0.0025, "mean_absolute_difference_as_percent_of_the_mean_size": 6.5, "mean_absolute_difference_in_changes_between_members_as_percent_of_their_mean_size": 9.5}, "PBEsol against r²SCAN": {"on_each_member's_sign": {"agree": 2, "disagree": 0, "too_close_to_tell": 2}, "on_each_pair's_order": {"agree": 3, "disagree": 0, "too_close_to_tell": 3}, "mean_difference": 0.0125, "mean_absolute_difference_as_percent_of_the_mean_size": 10.9, "mean_absolute_difference_in_changes_between_members_as_percent_of_their_mean_size": 9.5}}}]}